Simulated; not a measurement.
{"formula": "RuAuZn", "space_group": "P4/nmm", "property": "Mössbauer parameters", "of": {"nucleus": "197Au"}, "method": {"name": "r²SCAN", "program": "dft", "known_error": "Those of linear gold(I) were 11 to 38% too small, and those of square-planar gold(III) up to 1.9 mm/s off, most of all where the measured one is near zero."}, "notes": ["Spin–orbit coupling is left out, which can move the gradients at and beside Au. In our tests it moved some heavy elements' by next to nothing, and Bi's in Bi₂Se₃ by over half."], "values": {"sites": {"Au": {"isomer_shift_mm_per_s": null, "quadrupole_splitting_mm_per_s": 0.92, "Vzz_1e21_V_per_m2": 8.72, "asymmetry": 0, "Vzz_axis": "along c"}}}, "structure": {"origin_choice": 2, "cell": {"a": 2.8, "c": 11.422}, "sites": [["Ru", "2c", 0.25, 0.25, 0.071], ["Au", "2c", 0.25, 0.25, 0.3996], ["Zn", "2c", 0.25, 0.25, 0.7703]], "relaxed_in": "r²SCAN", "starting_structure": "a calculated one from the Alexandria database"}, "ground_state": {"method": "r²SCAN", "program": "dft", "energy_above_hull_meV_per_atom": 43, "magnetic_order": "none"}, "notes_on_the_results": {"notes": ["The parameters are for atoms at rest. Velocities are for the γ ray of 77.3 keV. The splitting has the sign of eQVzz, for the ground level's tabulated quadrupole moment Q of +547 mb (Stone, IAEA, INDC(NDS)-0833, 2021).", "At Au the isomer shift comes out as +0.81 mm/s.", "By Löwdin's projections in the DFT code, Au's d orbitals hold 9.78 electrons, and dxy + dx²−y² − (dxz + dyz)/2 − dz² is −0.02, with z along the axis of Vzz. These counts move charge from anions to cations, so they compare only between sites with like neighbours, and to about 0.03 electron. A positive imbalance makes Vzz more positive, but uneven p orbitals, which aren't counted, often outweigh it.", "The isomer shift is against a source in Pt, from the density at the nucleus by a straight line that is fitted to the measured shifts of 12 sites. It misses those by nearly a fifth of their range, so the shift isn't given as a value."]}, "run_times": {"this_property": ["r²SCAN single point with electric field gradients (6 atoms, 4,410 k-points): 65 s on 4 vCPUs (Intel Xeon).", "r²SCAN single point with electric field gradients on a coarser k-mesh as a check (6 atoms, 2,048 k-points): 23 s on 4 vCPUs (Intel Xeon).", "r²SCAN single point (6 atoms, 972 k-points): 13 s on 4 vCPUs (AMD EPYC).", "Together these used 6.7 vCPU-minutes."]}}